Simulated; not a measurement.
{"formula": "CdPd3O4", "space_group": "Pm-3n", "property": "orbital make-up of the electronic states", "method": {"name": "r²SCAN, with Löwdin's projections of the states", "program": "our DFT code", "known_error": "In our tests on 61 crystals, our DFT code and VASP agreed within 0.05 eV on a centre and 1 point on a share nine times in ten, but another choice of orbitals often changes a share by 10 to 60% of itself, and typically moves a centre by 0.1 eV, or by 0.3 for an early metal's d and 0.7 for a metal's p."}, "notes": ["Our DFT code projects the states on free atoms' orbitals, made orthogonal by Löwdin's method, and our own script averages over energy, so counts and shares are approximate.", "A shell's centre is the mean energy of the middle 80% of its filled states, over all its element's atoms, and its marks are the means around their 10% and 90% points. Its count includes its share of the bonds, so a formally empty shell has one too.", "What a shell has below the lowest energy that is counted, as in the 2s bands of N, O and F, is left out, so its count can be short.", "In our tests against measurement (in arXiv:1505.05245 and arXiv:2007.11150), r²SCAN put the d states of Zn and Cd 1.6 to 3.2 eV too high.", "Energies are from the Fermi level, and states are counted down to −12 eV, or −17 for Cd 4d. A shell may have gaps between its marks, so its centre is a mean and needn't be a level. Weight in a distant band can pull a mark far out, and the centre too.", "Densities of states are of both spins, and are converged to about 5%, except beside narrow peaks and in dips. Those at the Fermi level are averaged over about 0.1 eV, so beside a steep edge they take in its tail.", "The rest of the states lies in shells that aren't named, such as most elements' outer s, or in no orbital, as between the atoms. Most metals' empty p shells aren't projected on, so their neighbours' counts and shares take in part of that weight."], "caution": "The crystal's structure or ground state is in some doubt; see the notes after the results.", "values": {"filled_shells": {"Cd 4d": {"electrons_per_atom": 10.0, "centre_eV": -8.8, "lower_mark_eV": -9.0, "upper_mark_eV": -7.4}, "Pd 4d": {"electrons_per_atom": 8.6, "centre_eV": -3.06, "lower_mark_eV": -6.6, "upper_mark_eV": -1.2}, "O 2p": {"electrons_per_atom": 5.0, "centre_eV": -4.99, "lower_mark_eV": -7.4, "upper_mark_eV": -1.6}}, "states_at_the_fermi_level_per_eV_per_atom": 0.14, "mean_states_per_eV_per_atom_in_ranges_from_the_fermi_level": {"−1.5 to 0 eV": 0.59, "−0.3 to 0 eV": 0.18, "0 to 0.3 eV": 0.11, "0 to 1.5 eV": 0.26}, "shares_at_the_fermi_level_percent": {"Pd 4d": 75, "O 2p": 18, "the rest": 7}, "states_at_the_fermi_level_per_eV_per_atom_of_its_element": {"Cd 4d": 0.0, "Pd 4d": 0.28, "O 2p": 0.051}}, "structure": {"cell": {"a": 5.758}, "sites": [["Cd", "2a", 0, 0, 0], ["Pd", "6c", 0.25, 0, 0.5], ["O", "8e", 0.25, 0.25, 0.25]], "relaxed_in": "r²SCAN", "starting_structure": "a measured one from the Crystallography Open Database"}, "ground_state": {"method": "r²SCAN", "program": "our DFT code", "energy_above_hull_meV_per_atom": 0, "magnetic_order": "none"}, "notes_on_the_results": {"notes": ["Within 1.5 eV of the Fermi level the density of states, per eV and atom and averaged over about 0.1 eV, is highest (2.40) at the lower end of that range. Within 1.5 eV of the Fermi level it is lowest (0.082) at +0.25 eV.", "The remaining notes are on the crystal's structure and ground state.", "The ground state's bands, in r²SCAN, touch or overlap only slightly, and that functional can close a real gap."]}, "run_times": {"this_property": ["Our DFT code, r²SCAN single point with density of states (16 atoms, 6×6×6 k-mesh, 12×12×12 k-mesh for the density of states): 13 s on 16 vCPUs (AMD EPYC)."]}}